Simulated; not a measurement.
{"formula": "Fe12As5", "space_group": "R32", "property": "electric field gradients and quadrupole couplings", "method": {"name": "r²SCAN", "program": "dft", "known_error": "In our tests on 74 crystals, none a known magnet or with a U, 83 quadrupole couplings lay typically 10% from the measured ones, but small ones can be far off, and in four salts with nearly degenerate d orbitals Fe's Mössbauer splittings were mostly 1.6 to 3 times too large."}, "notes": ["The gradients are for atoms at rest. Vzz is the tensor's principal value of largest size. A coupling is the size of eQVzz/h, for the isotope's tabulated quadrupole moment Q (Stone, IAEA, INDC(NDS)-0833, 2021). A site's number counts its element's sites in the structure's order.", "The gradients are those of the magnetic state, whose order, uneven filling of the orbitals or slight distortion can give a site a gradient or an asymmetry that the structure's symmetry forbids. Where it makes a site's atoms differ, the largest is given. An NQR line leaves out the hyperfine field of that order, which would split it.", "The remaining notes are on the crystal's structure and ground state.", "r²SCAN puts the magnetic metals Cr, Fe and Co too low in energy beside many of their compounds, so one that has been made can seem unstable, most of all where that element is among its competing phases.", "r²SCAN can give a metal moments that are too large, or that the real one lacks, and can choose the wrong order."], "caution": "Some of these results are doubtful; see the notes after them.", "values": {"sites": {"Fe1": {"Vzz_1e21_V_per_m2": -4.16, "asymmetry": 0.0}, "Fe2": {"Vzz_1e21_V_per_m2": 0.97, "asymmetry": 0.0}, "Fe3": {"Vzz_1e21_V_per_m2": -4.14, "asymmetry": 0.53}, "Fe4": {"Vzz_1e21_V_per_m2": -5.09, "asymmetry": 0.63}, "As1": {"Vzz_1e21_V_per_m2": -10.8, "asymmetry": 0.0, "Vzz_axis": "along c (towards a neighbouring Fe)", "isotope": "75As", "quadrupole_coupling_size_MHz": 80.9, "highest_NQR_line_MHz": 40.4}, "As2": {"Vzz_1e21_V_per_m2": 8.26, "asymmetry": 0.15, "Vzz_axis": "at 90° to its shortest bond (to Fe)", "isotope": "75As", "quadrupole_coupling_size_MHz": 62.1, "highest_NQR_line_MHz": 31.2}}}, "structure": {"cell": {"a": 6.783, "c": 16.659}, "sites": [["Fe", "3a", 0, 0, 0], ["Fe", "6c", 0, 0, 0.3851], ["Fe", "9e", 0.7621, 0, 0.5], ["Fe", "18f", 0.0175, 0.2695, 0.7541], ["As", "6c", 0, 0, 0.1415], ["As", "9d", 0.6549, 0, 0]], "relaxed_in": "r²SCAN", "starting_structure": "a measured one from the Crystallography Open Database"}, "ground_state": {"method": "r²SCAN", "program": "dft", "energy_above_hull_meV_per_atom": 72, "magnetic_order": "ferrimagnetic"}, "notes_on_the_results": {"notes": ["By Löwdin's projections, As1's p orbital along the axis of Vzz holds 1.39 electrons, and the two across it 1.33 each on average; As2's p orbital along the axis of Vzz holds 1.31 electrons, and the two across it 1.37 each on average. These counts move charge from anions to cations, so they compare only between sites with like neighbours, and to about 0.03 electron. In our tests an imbalance of under 0.2 electron followed the gradient poorly.", "At Fe1, Fe2, Fe3 and Fe4, a coarser mesh of k-points may change the gradient by up to a quarter, or by 0.04 × 10²¹ V/m² where it is small."]}, "run_times": {"this_property": ["r²SCAN single point with electric field gradients, 2 runs (17 atoms, spin-polarised): 82 s (432 k-points) and 2.9 min (1,024 k-points) on 16 vCPUs (AMD EPYC).", "r²SCAN single point (17 atoms, 432 k-points, spin-polarised): 92 s on 16 vCPUs (AMD EPYC).", "Together these used 93 vCPU-minutes."]}}